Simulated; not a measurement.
{"formula": "SiC", "space_group": "R3m", "property": "effective masses", "method": {"name": "r²SCAN without spin–orbit coupling or phonons, as the bare bands' conductivity masses, averaged over each edge's carriers at 300 K", "program": "Our DFT code and BoltzTraP2 26.3.1", "known_error": "In our tests against HSE06 with spin–orbit coupling, r²SCAN's mean masses were 8% off for the electrons of 12 semiconductors and 13% off for the holes of nine, which were mostly too light."}, "notes": ["A carrier's mass is the harmonic mean over directions.", "The distance to the next band is the least at one k-point, among the states within 0.1 eV of the edge.", "Coordinates of k are in the reciprocal axes of the conventional cell.", "The remaining notes are on the crystal's structure and ground state.", "The gap in r²SCAN is typically 20 to 30% too narrow, by our tests."], "caution": "The crystal's structure or ground state is in some doubt; see the notes after the results.", "values": {"electron_mass_mₑ": 0.49, "electron_masses_by_direction_mₑ": {"in the ab plane": 0.35, "along c": 2.3}, "electron_density_of_states_mass_mₑ": 1.2, "effective_density_of_conduction_states_at_300_K_per_cm3": 3.3e+19, "conduction_bottom_at": "zone-boundary point k = (0, 0.5, 1)", "distance_to_the_next_conduction_band_eV": 0.03, "hole_mass_mₑ": 1.4, "hole_masses_by_direction_mₑ": {"in the ab plane": 1.2, "along c": 2.1}, "hole_density_of_states_mass_mₑ": 2.3, "effective_density_of_valence_states_at_300_K_per_cm3": 8.9e+19, "valence_top_at": "Γ", "distance_to_the_next_valence_band_eV": 0.0}, "measured": ["Measured on SiC (phase not stated): electron mass 0.6 m_e.", "Measured on SiC (6H, P63mc): electron mass 0.43 m_e (in the basal plane).", "Measured on SiC (4H, P63mc): electron mass 0.32 m_e (along c).", "Measured on SiC (6H, P63mc): electron mass 0.61 m_e.", "Measured on SiC (6H, P63mc): electron mass 0.42 m_e (in the basal plane).", "Measured on SiC (4H, P63mc): electron mass 0.33 m_e (along c, optically detected cyclotron resonance).", "Measured on SiC (α, wurtzite, P63mc): electron mass 0.6 m_e.", "Measured on SiC (4H, P63mc): electron mass 0.42 m_e (in the basal plane, 300 K, average perpendicular to c).", "Measured on SiC (4H): electron mass 0.33 m_e (along c, M-L direction).", "Measured on SiC (phase not stated): hole mass 1 m_e.", "Measured on SiC (4H, P63mc): hole mass 0.66 m_e (in the basal plane).", "Measured on SiC (6H, P63mc): hole mass 1.85 m_e (along c).", "Measured on SiC (4H, P63mc): hole mass 1 m_e (300 K).", "Measured on SiC (6H, P63mc): hole mass 0.66 m_e (in the basal plane).", "Measured on SiC (4H, P63mc): hole mass 1.75 m_e (along c).", "Measured on SiC (4H, P63mc): hole mass 1 m_e (density-of-states).", "Measured on SiC (4H, P63mc): hole mass 0.66 m_e (in the basal plane, uppermost valence band, optically detected cyclotron resonance)."], "structure": {"cell": {"a": 3.078, "c": 83.093}, "sites": [["Si", "3a", 0, 0, 0], ["Si", "3a", 0, 0, 0.0606], ["Si", "3a", 0, 0, 0.1213], ["Si", "3a", 0, 0, 0.2424], ["Si", "3a", 0, 0, 0.3031], ["Si", "3a", 0, 0, 0.4243], ["Si", "3a", 0, 0, 0.5152], ["Si", "3a", 0, 0, 0.6061], ["Si", "3a", 0, 0, 0.697], ["Si", "3a", 0, 0, 0.8182], ["Si", "3a", 0, 0, 0.8788], ["C", "3a", 0, 0, 0.0227], ["C", "3a", 0, 0, 0.0833], ["C", "3a", 0, 0, 0.144], ["C", "3a", 0, 0, 0.2652], ["C", "3a", 0, 0, 0.3258], ["C", "3a", 0, 0, 0.4471], ["C", "3a", 0, 0, 0.538], ["C", "3a", 0, 0, 0.6289], ["C", "3a", 0, 0, 0.7198], ["C", "3a", 0, 0, 0.8409], ["C", "3a", 0, 0, 0.9016]], "relaxed_in": "r²SCAN", "starting_structure": "a calculated one from the Materials Project"}, "ground_state": {"method": "r²SCAN", "program": "our DFT code", "energy_above_hull_meV_per_atom": 0, "magnetic_order": "none"}, "notes_on_the_results": {"notes": ["Two bands meet at the valence top.", "The remaining notes are on the crystal's structure and ground state.", "Another structure of this formula is level with the crystal within the error of its estimate. The estimate rests on a stored DFT result in VASP's r²SCAN, shifted by a fit to the scale of our DFT code's r²SCAN. Only the shift depends on a structure that a learned potential relaxed."]}, "run_times": {"this_property": ["Our DFT code, r²SCAN single point with band energies (22 atoms, 64 k-points, bands at 33 k-points): 19 s on 4 vCPUs (AMD EPYC).", "Our DFT code, r²SCAN single point with band energies, 5 runs (22 atoms, 64 k-points): from 17 s (bands at 109 k-points) to 26 s (bands at 320 k-points) on 16 vCPUs (AMD EPYC), summing to 1.9 min.", "BoltzTraP2, band interpolation and Boltzmann transport (22 atoms, 14 bands, 451 irreducible k-points): 26 s on 4 vCPUs (AMD EPYC).", "Together these used 33 vCPU-minutes."]}}